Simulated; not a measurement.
{"formula": "CaPd2Si2", "space_group": "I4/mmm", "property": "plasma frequency and Fermi velocity", "method": {"name": "r²SCAN", "program": "The DFT code and BoltzTraP2 26.3.1", "known_error": "In our tests on 28 metals, its plasma frequencies missed the measured ones by 13% in the median and were mostly too high, most of all in the magnets Fe and FeSn, at 1.7 and 2.6 times the measured."}, "notes": ["BoltzTraP2 interpolated the bands from 556 irreducible k-points. The sums over the Fermi surface are at 300 K, without spin–orbit coupling. The plasma frequency is Drude's, unscreened. All electrons are taken to have one mean free path λ, which isn't calculated. Correlations that make electrons heavier are left out."], "values": {"plasma_frequency_eV": 5.3, "rms_fermi_velocity_1e5_m_per_s": 6.07, "resistivity_times_mean_free_path_1e-16_ohm_m2": 11.2, "lowest_plasma_frequency_eV": 5.17, "highest_plasma_frequency_eV": 5.54, "resistivity_times_mean_free_path_along_best_axis_1e-16_ohm_m2": 11.0, "resistivity_times_mean_free_path_along_worst_axis_1e-16_ohm_m2": 11.6}, "structure": {"cell": {"a": 4.189, "c": 9.892}, "sites": [["Ca", "2a", 0, 0, 0], ["Pd", "4d", 0, 0.5, 0.25], ["Si", "4e", 0, 0, 0.3792]], "relaxed_in": "r²SCAN", "starting_structure": "a calculated one from the Materials Project"}, "ground_state": {"method": "r²SCAN", "program": "dft", "energy_above_hull_meV_per_atom": 0, "magnetic_order": "none"}, "notes_on_the_results": {"notes": ["The plasma frequency is 5.17 eV in the ab plane and 5.54 along c, with a root mean square of 5.30.", "The resistivity times λ is 11.0 × 10⁻¹⁶ Ω m² in the ab plane and 11.6 along c, with a harmonic mean of 11.2."]}, "run_times": {"this_property": ["r²SCAN single point with band energies, 4 runs (5 atoms, 512 k-points): from 8 s (bands at 89 k-points) to 13 s (bands at 264 k-points) on 4 vCPUs, summing to 41 s.", "r²SCAN single point with band energies (5 atoms, 512 k-points, bands at 556 k-points): 4 s on 16 vCPUs (AMD EPYC).", "BoltzTraP2, band interpolation and Boltzmann transport, 3 runs (5 atoms, 4 bands): from 8 s (89 irreducible k-points) to 8 s (556 irreducible k-points) on 4 vCPUs (Intel Xeon), summing to 24 s.", "Together these used 5.4 vCPU-minutes."]}}